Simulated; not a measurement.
{"formula": "MgAuGe", "space_group": "F-43m", "property": "plasma frequency and Fermi velocity", "method": {"name": "r²SCAN", "program": "The DFT code and BoltzTraP2 26.3.1", "known_error": "In our tests on 28 metals, its plasma frequencies missed the measured ones by 13% in the median and were mostly too high, most of all in the magnets Fe and FeSn, at 1.7 and 2.6 times the measured."}, "notes": ["BoltzTraP2 interpolated the bands from 120 irreducible k-points. The sums over the Fermi surface are at 300 K, without spin–orbit coupling. The plasma frequency is Drude's, unscreened. All electrons are taken to have one mean free path λ, which isn't calculated. Correlations that make electrons heavier are left out."], "values": {"plasma_frequency_eV": 6.66, "rms_fermi_velocity_1e5_m_per_s": 9.87, "resistivity_times_mean_free_path_1e-16_ohm_m2": 11.5}, "structure": {"cell": {"a": 6.192}, "sites": [["Mg", "4a", 0, 0, 0], ["Au", "4c", 0.25, 0.25, 0.25], ["Ge", "4b", 0.5, 0.5, 0.5]], "relaxed_in": "r²SCAN", "starting_structure": "a calculated one from the Alexandria database"}, "ground_state": {"method": "r²SCAN", "program": "dft", "energy_above_hull_meV_per_atom": 50, "magnetic_order": "none"}, "notes_on_the_results": {"notes": ["On their own k-mesh, these sums have 0.34 states per eV and atom at the Fermi level."]}, "run_times": {"this_property": ["r²SCAN single point with band energies, 3 runs (3 atoms, 9×9×9 k-mesh): from 4 s (bands at 120 k-points) to 13 s (bands at 320 k-points) on 4 vCPUs (AMD EPYC), summing to 23 s.", "BoltzTraP2, band interpolation and Boltzmann transport, 2 runs (3 atoms, 3 bands): 5 s (120 irreducible k-points) and 6 s (56 irreducible k-points) on 4 vCPUs (AMD EPYC).", "Together these used 2.3 vCPU-minutes."]}}